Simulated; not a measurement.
{"formula": "Mg2Zn15Ga2", "space_group": "R-3m", "property": "electric field gradients and quadrupole couplings", "method": {"name": "r²SCAN", "program": "dft", "known_error": "In our tests on 74 crystals, 83 quadrupole couplings of various elements lay typically 10% from the measured ones, and within 25% four times in five, though small ones can be far off."}, "notes": ["The gradients are for atoms at rest. Vzz is the tensor's principal value of largest size. A coupling is the size of eQVzz/h, for the isotope's tabulated quadrupole moment Q (Stone, IAEA, INDC(NDS)-0833, 2021). A site's number counts its element's sites in the structure's order."], "caution": "Some of these results are doubtful; see the notes after them.", "values": {"sites": {"Mg": {"Vzz_1e21_V_per_m2": 0.89, "asymmetry": 0.0, "isotope": "25Mg", "quadrupole_coupling_size_MHz": 4.28, "highest_NQR_line_MHz": 1.28}, "Zn1": {"Vzz_1e21_V_per_m2": 1.38, "asymmetry": 0.36, "isotope": "67Zn", "quadrupole_coupling_size_MHz": 4.07, "highest_NQR_line_MHz": 1.19}, "Zn2": {"Vzz_1e21_V_per_m2": 2.54, "asymmetry": 0.93, "isotope": "67Zn", "quadrupole_coupling_size_MHz": 7.48, "highest_NQR_line_MHz": 2.0}, "Zn3": {"Vzz_1e21_V_per_m2": 1.71, "asymmetry": 0.51, "isotope": "67Zn", "quadrupole_coupling_size_MHz": 5.04, "highest_NQR_line_MHz": 1.45}, "Ga": {"Vzz_1e21_V_per_m2": -6.02, "asymmetry": 0.0, "Vzz_axis": "along c (towards a neighbouring Ga)", "isotope": "69Ga", "quadrupole_coupling_size_MHz": 24.9, "highest_NQR_line_MHz": 12.4}}}, "structure": {"cell": {"a": 8.885, "c": 12.939}, "sites": [["Mg", "6c", 0, 0, 0.3593], ["Zn", "9d", 0.5, 0, 0.5], ["Zn", "18f", 0.3301, 0, 0], ["Zn", "18h", 0.1648, 0.8352, 0.4978], ["Ga", "6c", 0, 0, 0.0969]], "relaxed_in": "r²SCAN", "starting_structure": "a calculated one from the Alexandria database"}, "ground_state": {"method": "r²SCAN", "program": "dft", "energy_above_hull_meV_per_atom": 39, "magnetic_order": "none"}, "notes_on_the_results": {"notes": ["By Löwdin's projections, Ga's p orbital along the axis of Vzz holds 1.05 electrons, and the two across it 1.08 each on average. These counts move charge from anions to cations, so they compare only between sites with like neighbours, and to about 0.03 electron. In our tests an imbalance of under 0.2 electron followed the gradient poorly.", "At Mg, Zn1, Zn2 and Zn3, a coarser mesh of k-points may change the gradient by up to a quarter, or by 0.04 × 10²¹ V/m² where it is small.", "Where the asymmetry is near 1, Vzz's sign and axis say little."]}, "run_times": {"this_property": ["r²SCAN single point with electric field gradients, 2 runs (19 atoms): 16 s (400 k-points) and 23 s (686 k-points) on 16 vCPUs (AMD EPYC).", "r²SCAN single point (19 atoms, 400 k-points): 25 s on 16 vCPUs (AMD EPYC).", "Together these used 17 vCPU-minutes."]}}